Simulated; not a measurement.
{"property": "core-level binding energies and their shifts (XPS)", "surface": "hydroxylated monoclinic HfO₂(-111), with 2.3 terminal OH and 2.3 bridging OH per nm²", "species": "What this step leaves on the surface.", "step": "First ligand exchange, on hydroxylated monoclinic HfO₂(-111), with 2.3 terminal OH and 2.3 bridging OH per nm²: CoCp₂ binds at O–H and loses Cp as CpH", "equation": "O–H* + CoCp₂ → O–Co(C₅H₅)* + CpH", "notation": "A star marks what is bound to the surface. Cp is cyclopentadienyl.", "molecules": ["CoCp₂, bis(cyclopentadienyl)cobalt", "CpH, cyclopentadiene"], "structure_from": "r²SCAN+rVV10 in our DFT code relaxed it, after a search with a learned potential. In that functional the step's energy is -0.06 eV, where a negative one is downhill. That doesn't show that the step occurs, and the product may have lower forms.", "series": ["Core levels after a step on several surfaces: CoCp₂ binds at X–H and loses Cp as CpH, changing the surface", "Core levels after a step on hydroxylated monoclinic HfO₂(-111), with 2.3 terminal OH and 2.3 bridging OH per nm²: M(C₅H₅)₂ binds at O–H and loses Cp as CpH, changing the central atom M", "Core levels after a step on hydroxylated monoclinic HfO₂(-111), with 2.3 terminal OH and 2.3 bridging OH per nm²: CoL₂ binds at O–H and loses L as HL, changing the ligand L", "Core levels after a step on hydroxylated monoclinic HfO₂(-111), with 2.3 terminal OH and 2.3 bridging OH per nm²: a precursor of Co binds at O–H and loses Cp as CpH, changing the rest of the precursor"], "slab": "The slab was cut from the bulk crystal, with 3 trilayers, of which the lowest is held. Water was split on it, at places that were sought with the learned potential PET-MAD and ranked in r²SCAN+rVV10. Its back has the same ending, which is held too. Here its cell has 78 O, 36 Hf, 16 H, Co and 5 C in all, on 1.31 nm², which makes 0.76 of the added species per nm². A terminal OH can lean over to bridge two Hf at almost no change of energy, so an adsorbate can move it. On the like face of ZrO₂ every OH is bridging.", "definition": "A binding energy is the energy that takes one electron out of that atom's core shell, with the other electrons relaxed and the nuclei held, as in the main line of an X-ray photoelectron spectrum (XPS). It counts from the clean face's vacuum level, with the substrate's own lines held where they are on the clean face, as spectra are aligned in practice. A measured spectrum counts from the sample's Fermi level, and so lies several eV lower, so it's the distances between the lines here, the substrate's included, that compare with one. A shift is this line less the other, so that a positive one is a higher binding energy. Its initial-state part is the change in the depth of the shell's Kohn–Sham level without a hole, and its final-state part is the rest, which is negative where the hole is better screened. Satellites, multiplets and vibrations are left out.", "method": "Plane-wave PAW DFT in VASP 6.6.1, in r²SCAN, HSE06 and PBEsol, all on that one structure, with a cutoff of 450 eV, real-space projectors, Gaussian smearing of 0.05 eV, the Γ point, and the Coulomb kernel cut off across the vacuum. The PAW files are O, Hf_sv_GW, H, Co and C. Each energy is the difference of two self-consistent total energies, with and without the hole (ΔSCF). The hole is spherical and has no spin, and the rest of the core is frozen. The runs are spin-polarised, with the total moment held at 1 μB. The electron leaves the slab. Our own classical correction turns the thin slab, with a hole in every cell, into a thick solid with one hole. It treats the hole as a charge in a layered dielectric (after Komsa and Pasquarello, Phys. Rev. Lett. 110, 095505, 2013), whose permittivity is the slab's own answer to a field in r²SCAN. With a hole the bands' fillings are held, with few or no empty bands, so VASP's warnings of too few bands and of their order are expected. The energy is minimised until a step gains under 3 meV, or for at most 21 steps (twice, if those still gain over 30), in PBEsol from the ground state's orbitals, and then in each other functional from the last one's. That aims at the state which grows out of the ground state, though where the hole pulls an empty level down, electrons can drift into it. Charges are Bader's, from critic2, and count the hole's own. They're only a rough guide to a shift, since a hole makes its atom's basin swell, and the border between two atoms of one element moves easily. So a species' gain of Bader electrons overstates what the hole draws from the slab, most of all where its atom is bonded to the surface. A bond here is a distance within about 0.4 Å of the sum of two covalent radii.", "scale": "The calculation gives only differences, so each functional is made to match one measured line of each element, which no shift depends on: Co 2p3/2 at 778.06 eV from the Fermi level in CoTe₂ (as given by Shelke et al., 2025), with HSE06 made to match r²SCAN on CoCp(CO)2 gas instead; C 1s at 290.84 eV in CH4 gas (as given by Wang and Chong, 2025); O 1s at 539.9 eV in H2O gas (as given by Ozaki et al., 2016); Hf 4f7/2 at 14.2 eV from the Fermi level in hafnium (as given by the X-Ray Data Booklet), with HSE06 made to match r²SCAN on HfCl4 gas instead. ", "known_errors": "Our lab check was on OH, water and small molecules on oxides, half of them on TiO₂. r²SCAN missed 14 measured shifts between two lines of one element in one sample by 0.30 eV on average, or 11% of their mean size (HSE06 by 0.31 eV and PBEsol by 0.29 eV), and by 1.1 at most, and had the right sign in 14 of the 14 of 0.2 eV or more. It missed 4 distances between lines of unlike elements by 0.34 eV on average, or 0.16% (HSE06 by 0.26 eV and PBEsol by 0.53 eV), and by 0.5 at most. That met our own marks. It had no case like this one, with such a species on this sort of substrate, so these values' errors may be larger. A transition metal's own line in a compound is less sure: r²SCAN missed 6 measured shifts of Ti, Cr, Fe and Co between gases by 0.45 eV on average, or 18% (HSE06 by 0.30 eV). The scale of Co and Hf is set in a metallic crystal, and carries over to other materials less well. On such scales r²SCAN's binding energies of gases were off from measurements by -0.1 to +0.1 eV for Sn, -1.2 to -0.3 eV for Ti, -1.1 to -0.3 eV for Cr, +0.3 to +0.4 eV for Fe and +0.2 to +0.9 eV for Co (at most 0.3%), and no other element was tested. A distance between such a line and another element's has that error too, and shifts between like compounds should be surer. On the molecules by which we chose the PAW files, r²SCAN's shifts differed on average from those of all-electron PySCF, whose whole core relaxes, by 0.04 eV for Co (5%; 2 molecules; 0.17 eV in the final-state part alone), 0.05 eV for C (1%; 10 molecules; 0.03 eV in the final-state part alone), 0.03 eV for O (2%; 8 molecules; 0.05 eV in the final-state part alone) and 0.04 eV for Hf (2%; 3 molecules; 0.25 eV in the final-state part alone). In tests on a few insulators and semiconductors, a line moved by 0.03 eV on average and 0.16 at most with the holes twice as far apart, at the same coverage (21 holes, in PBEsol); by 0.03 eV on average and 0.10 at most with a thicker slab (9 holes, in PBEsol); by 0.01 eV on average and 0.08 at most with a finer k-mesh (15 holes, in PBEsol); by 0.03 eV on average and 0.13 at most with a cutoff of 600 eV and exact projectors (9 holes, in r²SCAN). Between our thin slabs of one compound, the distance of the substrate's own lines from each other varies by up to about 0.4 eV (0.7 in SrTiO₃). No shift of a surface species from a free molecule was checked against measurements, and such a one also has the error of the face's vacuum level. The lines are for this coverage, and include the field of the species in the other cells. In three PBEsol tests outside metals, a quarter of the coverage moved a line by 0.14 to 0.37 eV, or 14 to 27% of the species' change to the vacuum level. A line also depends on its structure: bonds 0.02 Å shorter moved one molecule's Hf 4f by 0.22 eV.", "substrate": {"about": "Its own lines are of a hole on one atom near the clean slab's middle, which is only 5 Å under its outermost atoms, moved by their initial-state shifts to the mean of that element's atoms there.", "binding_energy_eV": {"Hf 4f7/2": {"r²SCAN": 21.33, "HSE06": 21.31, "PBEsol": 20.97}, "O 1s": {"r²SCAN": 535.2, "HSE06": 535.2, "PBEsol": 535.35}}, "standard_deviation_of_those_atoms'_levels_in_r²SCAN_eV": {"Hf": 0.05, "O": 0.21}, "electronic_permittivity_in_the_slab's_middle_in_r²SCAN": 4.5, "change_of_the_vacuum_level_from_the_clean_face's_in_r²SCAN_eV": -0.13}, "lines": [{"line": "Co 2p3/2", "atom": "Co1", "which_is": "Co in C5H5Co, bonded to 5 C, and to 2 O of the surface", "atoms_like_it_with_itself": 1, "bond_lengths_ang": {"C": [2.03, 2.03, 2.08, 2.1, 2.11], "surface O": [1.83, 1.93]}, "height_over_the_clean_face's_outermost_heavy_atom_ang": 0.5, "doubt": "The atom has a moment, so its measured line is split by the hole's spin, and this is only about the mean of those parts.", "binding_energy_eV": {"r²SCAN": 784.76, "HSE06": 785.34, "PBEsol": 784.54}, "shifts": [{"from": "free CoCp(CO)2's Co bonded to 7 C", "eV": {"r²SCAN": -1.71, "HSE06": -1.14, "PBEsol": -1.89}, "initial-state_part_in_r²SCAN_eV": -0.67, "final-state_part_in_r²SCAN_eV": -1.04}], "in_r²SCAN": {"bader_charge_without_and_with_the_hole_e": [0.83, 0.75], "species'_gain_of_bader_electrons_with_the_hole": 0.46, "moment_without_and_with_the_hole_muB": [0.89, 0.48], "correction_for_the_hole's_images_already_included_eV": 2.65}}, {"line": "C 1s", "atom": "C2", "which_is": "C in C5H5Co, bonded to H, 2 C and Co", "atoms_like_it_with_itself": 5, "bond_lengths_ang": {"H": [1.09], "C": [1.42, 1.44], "Co": [2.08]}, "height_over_the_clean_face's_outermost_heavy_atom_ang": 1.1, "binding_energy_eV": {"r²SCAN": 289.3, "HSE06": 289.37, "PBEsol": 289.42}, "shifts": [{"from": "free CH4's C bonded to 4 H", "eV": {"r²SCAN": -1.54, "HSE06": -1.47, "PBEsol": -1.42}, "initial-state_part_in_r²SCAN_eV": 1.23, "final-state_part_in_r²SCAN_eV": -2.77}], "in_r²SCAN": {"bader_charge_without_and_with_the_hole_e": [-0.24, -1.28], "species'_gain_of_bader_electrons_with_the_hole": 0.28, "range_of_the_like_atoms'_initial-state_shifts_from_this_one_eV": [-0.01, 0.11], "correction_for_the_hole's_images_already_included_eV": 2.67}}, {"line": "O 1s", "atom": "O3", "which_is": "surface O bonded to 3 Hf, and to Co of the species", "atoms_like_it_with_itself": 1, "bond_lengths_ang": {"Hf": [2.16, 2.22, 2.27], "species Co": [1.93]}, "height_over_the_clean_face's_outermost_heavy_atom_ang": -1.3, "binding_energy_eV": {"r²SCAN": 535.22, "HSE06": 535.23, "PBEsol": 535.38}, "shifts": [{"from": "the substrate's own line", "eV": {"r²SCAN": 0.02, "HSE06": 0.04, "PBEsol": 0.03}, "initial-state_part_in_r²SCAN_eV": 0.11, "final-state_part_in_r²SCAN_eV": -0.09}], "in_r²SCAN": {"bader_charge_without_and_with_the_hole_e": [-1.3, -0.82], "correction_for_the_hole's_images_already_included_eV": 2.43}}, {"line": "O 1s", "atom": "O4", "which_is": "surface O bonded to Hf, and to Co of the species", "atoms_like_it_with_itself": 1, "bond_lengths_ang": {"Hf": [1.95], "species Co": [1.83]}, "hydrogen_bonds": ["accepted from O, 1.76 Å from the H"], "height_over_the_clean_face's_outermost_heavy_atom_ang": -0.1, "binding_energy_eV": {"r²SCAN": 534.06, "HSE06": 533.93, "PBEsol": 534.3}, "shifts": [{"from": "the substrate's own line", "eV": {"r²SCAN": -1.14, "HSE06": -1.26, "PBEsol": -1.04}, "initial-state_part_in_r²SCAN_eV": -0.92, "final-state_part_in_r²SCAN_eV": -0.22}], "in_r²SCAN": {"bader_charge_without_and_with_the_hole_e": [-1.15, -0.73], "correction_for_the_hole's_images_already_included_eV": 2.5}}], "agreement_of_the_functionals": {"shifts_whose_sign_they_agree_on": 3, "shifts_whose_sign_they_disagree_on": 0, "other_shifts_within_0.1_eV_of_zero_in_one_or_more": 1, "their_mean_span": "0.28 eV, or 25% of the shifts' mean size"}, "clean_face's_top_atoms'_binding_energies_in_r²SCAN_eV": ["O bonded to H and Hf, 0.0 Å deep: 535.96", "O bonded to H and 2 Hf, 0.6 Å deep: 536.22", "O bonded to 3 Hf, 1.3 Å deep: 534.75", "O bonded to 3 Hf, 1.2 Å deep: 535.15", "O bonded to 4 Hf, 2.8 Å deep: 535.51", "O bonded to 3 Hf, 2.0 Å deep: 534.75", "O bonded to 3 Hf, 1.7 Å deep: 535.11", "O bonded to 3 Hf, 3.2 Å deep: 535.19"], "structure": {"about": "In Å, with z along the outward normal. The atoms with lines are numbered, and the rest of the species and the slab's nearest atoms follow.", "cell_ang": [[11.87, 0.0, 0.0], [-4.945, 11.033, 0.0], [0.0, 0.0, 24.0]], "atoms": ["Co1 0.00 0.00 0.00", "C2 1.27 -1.50 0.69", "O3 0.52 0.61 -1.76", "O4 -1.72 0.34 -0.52", "C 1.82 -0.22 1.02", "C -0.02 -1.57 1.29", "C -0.25 -0.35 1.99", "C 0.91 0.47 1.85", "H 2.75 0.17 0.65", "H 1.82 -2.30 0.20", "H -0.72 -2.39 1.19", "H -1.16 -0.08 2.49", "H 1.03 1.47 2.24", "H -2.61 -1.17 -0.71", "Hf -1.64 0.95 -2.37", "Hf 1.43 2.53 -2.15", "Hf 0.91 -1.51 -2.30", "O 3.74 -3.34 -0.45", "O 3.12 1.77 -1.09", "O -0.38 2.54 -3.25", "O -1.14 -1.01 -3.08", "O -3.62 0.41 -2.47", "O -3.15 -1.92 -1.09", "O 2.39 1.55 -3.60", "O 2.02 -3.29 -2.41", "H 3.64 2.52 -0.70", "O 2.93 -0.90 -2.16", "O -0.34 -3.08 -1.62", "H 4.53 -3.39 0.09", "H 2.96 -4.90 -0.69", "O -2.71 2.80 -2.19", "Hf 4.01 -2.74 -2.38", "O 0.96 -1.67 -4.31"]}, "run_times": ["the ground state of a slab in VASP, in PBEsol and then r²SCAN and then HSE06, with its answer to a field (136 atoms): 6,607 s on 16 vCPUs (Intel Xeon).", "a core hole of a slab in VASP, in PBEsol and then r²SCAN and then HSE06, 4 runs (136 atoms): 3,374 to 7,760 s each on 16 vCPUs (AMD EPYC, Intel Xeon)."]}